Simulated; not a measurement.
{"formula": "Y3NiAlS7", "space_group": "P6_3", "property": "surface energy and band edges", "of": {"face": "(1 0 -1 1)", "terminations": ["half a plane of S, with S at 0.15 Å beneath it as cut", "half a plane of S, with Y at 0.39 Å beneath it as cut"]}, "method": {"name": "r²SCAN on a slab", "program": "dft"}, "notes": ["The cut leaves half of one plane on each side, and a face that ends in a whole plane can have very different values.", "The cut breaks 10.1 Y–S (2.75 to 2.99 Å), 3.0 Ni–S (2.51 Å) and 1.0 Al–S (2.23 Å) bonds per nm², for the two new faces together.", "The slab's two sides differ, so its energy and stress are their means, and any pair of numbers is in the order of the terminations.", "The slab is bare and stoichiometric. A learned potential (PET-OMat) chose its cut.", "The remaining notes are on the crystal's structure and ground state.", "r²SCAN can choose the wrong magnetic order, or give one to a crystal that really has none."], "caution": "Some of these results are doubtful; see the notes after them.", "values": {"mean_surface_energy_J_per_m2": null, "ionisation_energy_eV": null, "electron_affinity_eV": null}, "structure": {"cell": {"a": 9.578, "c": 6.148}, "sites": [["Y", "6c", 0.1545, 0.3769, 0], ["Ni", "2a", 0, 0, 0.3337], ["Al", "2b", "1/3", "2/3", 0.4258], ["S", "2b", "1/3", "2/3", 0.7883], ["S", "6c", 0.0907, 0.5694, 0.2717], ["S", "6c", 0.1003, 0.2314, 0.5945]], "relaxed_in": "r²SCAN", "starting_structure": "a calculated one from the Materials Project", "slab": {"atoms": 120, "thickness_A": 24.7, "surface_cell": {"a": 9.58, "b": 11.38, "gamma": 65.1}}}, "ground_state": {"method": "r²SCAN", "program": "dft", "energy_above_hull_meV_per_atom": 4, "magnetic_order": "antiferromagnetic"}, "notes_on_the_results": {"notes": ["Those differ slightly, which adds to the error of any difference between the runs, and can by itself fail a check.", "As cut, the slab has an electric field inside, from a polar cut or from charge that passes between its sides, and it wasn't relaxed. Another termination of this face needn't have one. Such a field tilts a slab's levels, and makes its energy depend on its thickness. So its figures are unreliable, and none is given as a value.", "The remaining notes are on the crystal's structure and ground state.", "Without a U, the gap in r²SCAN of a compound with moments on an open d shell can be several times too narrow."], "on_the_method": {"known_error": "None applies, since it gives no value."}}, "run_times": {"this_property": ["The learned potential PET-OMat, first guess at the structure, which DFT may not use (24 atoms): 12 s on 4 vCPUs (AMD EPYC).", "The learned potential PET-OMat, screening and relaxations of candidate slabs, 5 runs: from 55 s (at most 96 atoms, 1 face) to 6.2 min (at most 96 atoms, 12 faces) on 16 vCPUs, summing to 14 min.", "r²SCAN single point, 18 runs (spin-polarised): from 20 s (24 atoms, 54 k-points) to 22 min (72 atoms, 54 k-points, cell with vacuum) on 16 vCPUs, summing to 68 min.", "r²SCAN single point, 2 runs (120 atoms, 30 k-points, spin-polarised, cell with vacuum): 11 to 17 min each on 32 vCPUs (Intel Xeon).", "r²SCAN single point (24 atoms, 28 k-points, spin-polarised): 75 s on 4 vCPUs (Intel Xeon).", "r²SCAN relaxation in a fixed cell, 3 runs (spin-polarised, cell with vacuum): from 74 s (72 atoms, 16 k-points, 5 steps) to 3.9 min (48 atoms, 6 k-points, 7 steps) on 16 vCPUs, summing to 8.3 min.", "r²SCAN single point (72 atoms, 9 k-points, spin-polarised, cell with vacuum): 8.2 min on 32 vCPUs (Intel Xeon).", "r²SCAN relaxation in a fixed cell (48 atoms, 4 k-points, spin-polarised, cell with vacuum, 6 steps): 7.5 min on 16 vCPUs (Intel Xeon).", "r²SCAN single point with band energies, 2 runs (36 k-points, spin-polarised): 23 s (24 atoms, bands at 1 k-point) and 1.8 min (72 atoms, bands at 6 k-points, cell with vacuum) on 16 vCPUs.", "HSE06 single point with band energies (24 atoms, 36 k-points, bands at 3 k-points, spin-polarised): 2.7 min on 16 vCPUs (AMD EPYC).", "HSE06 single point (48 atoms, 9 k-points, spin-polarised, cell with vacuum): 34 min on 16 vCPUs (Intel Xeon).", "Together these used 56 vCPU-hours.", "These runs were for 7 cuts of its faces together."]}}